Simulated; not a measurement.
{"formula": "ScHfAs2", "space_group": "I4_1/amd", "property": "orbital make-up of the electronic states", "method": {"name": "r²SCAN, with Löwdin's projections of the states", "program": "our DFT code", "known_error": "In our tests on 61 crystals, our DFT code and VASP agreed within 0.05 eV on a centre and 1 point on a share nine times in ten, but another choice of orbitals often changes a share by 10 to 60% of itself, and typically moves a centre by 0.1 eV, or by 0.3 for an early metal's d and 0.7 for a metal's p."}, "notes": ["Our DFT code projects the states on free atoms' orbitals, made orthogonal by Löwdin's method, and our own script averages over energy, so counts and shares are approximate.", "A shell's centre is the mean energy of the middle 80% of its filled states, over all its element's atoms, and its marks are the means around their 10% and 90% points. Its count includes its share of the bonds, so a formally empty shell has one too.", "Energies are from the Fermi level, and states are counted down to −17 eV. A shell may have gaps between its marks, so its centre is a mean and needn't be a level. Weight in a distant band can pull a mark far out, and the centre too.", "Densities of states are of both spins, and are converged to about 5%, except beside narrow peaks and in dips. Those at the Fermi level are averaged over about 0.1 eV, so beside a steep edge they take in its tail.", "The rest of the states lies in shells that aren't named, such as most elements' outer s, or in no orbital, as between the atoms. Most metals' empty p shells aren't projected on, so their neighbours' counts and shares take in part of that weight.", "The d shell of Sc is wide enough to take in part of the neighbours' states, so its weight in the filled states and at the Fermi level can be too high.", "These states are calculated without spin–orbit coupling, which would split Hf 5d."], "structure": {"origin_choice": 2, "cell": {"a": 5.418, "c": 10.882}, "sites": [["Sc", "4a", 0, 0.75, 0.125], ["Hf", "4b", 0, 0.25, 0.375], ["As", "8e", 0, 0.25, 0.1252]], "relaxed_in": "r²SCAN", "starting_structure": "a calculated one from the Alexandria database"}, "values": {"filled_shells": {"Sc 3d": {"electrons_per_atom": 1.9, "centre_eV": -3.2, "lower_mark_eV": null, "upper_mark_eV": -0.7}, "Hf 5d": {"electrons_per_atom": 3.0, "centre_eV": null, "lower_mark_eV": null, "upper_mark_eV": -0.7}, "As 4s": {"electrons_per_atom": 1.5, "centre_eV": -11.86, "lower_mark_eV": -12.7, "upper_mark_eV": -10.5}, "As 4p": {"electrons_per_atom": 3.9, "centre_eV": -3.84, "lower_mark_eV": -5.6, "upper_mark_eV": -2.3}}, "states_at_the_fermi_level_per_eV_per_atom": 0.38, "mean_states_per_eV_per_atom_in_ranges_from_the_fermi_level": {"−1.5 to 0 eV": 0.19, "−0.3 to 0 eV": 0.32, "0 to 0.3 eV": 0.38, "0 to 1.5 eV": 0.63}, "shares_at_the_fermi_level_percent": {"Hf 5d": 51, "Sc 3d": 30, "As 4p": 13, "As 4s": 1, "the rest": 5}, "states_at_the_fermi_level_per_eV_per_atom_of_its_element": {"Sc 3d": 0.45, "Hf 5d": 0.78, "As 4s": 0.005, "As 4p": 0.1}}, "ground_state": {"method": "r²SCAN", "program": "our DFT code", "energy_above_hull_meV_per_atom": 14, "magnetic_order": "none"}, "notes_on_the_results": {"notes": ["Part of Hf 5d lies far down, among the s bands, which pull its lower mark down to −9.4 eV, and can pull its centre too, which comes out at −3.77 eV, so neither is given as a value.", "Part of Sc 3d lies far down, among the s bands, which pull its lower mark down to −8.3 eV, so that isn't given as a value.", "Within 1.5 eV of the Fermi level the density of states, per eV and atom and averaged over about 0.1 eV, is highest (1.04) at the upper end of that range. Within 1.5 eV of the Fermi level it is lowest (0.10) at −1.30 eV."]}, "run_times": {"this_property": ["Our DFT code, r²SCAN single point with density of states (8 atoms, 8×8×8 k-mesh, 14×14×14 k-mesh for the density of states): 25 s on 16 vCPUs (Intel Xeon)."]}}